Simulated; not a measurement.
{"formula": "LaBi3Mn4O12", "space_group": "Pm", "property": "surface energy and work function", "of": {"face": "(1 0 0)", "terminations": ["2 O, with O at 0.64 Å, LaBiMn2 at 1.11 Å, O at 1.59 Å, 2 O at 2.22 Å, 2 O at 2.69 Å and O at 3.47 Å beneath it as cut", "2 O, with O at 0.66 Å and Bi2Mn2 at 1.13 Å beneath it as cut"]}, "method": {"name": "r²SCAN on a slab", "program": "dft", "known_error": "In our r²SCAN tests on four faces of Fe and Ni, work functions were 0.25 to 1.0 eV too low, and Fe's mean surface energy matched measurement; other magnets' are untested."}, "notes": ["The slab was started in the crystal's magnetic order, and no other was tried at the face.", "The surface stress is rough: in our test on one face of a metal, it went from 0.8 to 1.9 N/m with the mesh and the thickness.", "The moments are sizes, for each element's outermost atoms, however deep those lie. Each is within a sphere whose radius is about 0.4 of its atom's shortest bond, so a change in that bond at the face changes the value by that alone.", "The slab's two sides differ, so its energy and stress are their means, and any pair of numbers is in the order of the terminations.", "The slab's atoms weren't shaken in DFT, so any distortion that orders the orbitals at the face may have been missed. In our tests with a U on six faces whose ions have a choice of orbitals, shaking lowered two surface energies, by 12 and 23%.", "The slab is bare and stoichiometric. A learned potential (PET-OMat) chose its cut and starting positions, from which r²SCAN relaxed it, with its middle held. A reconstruction may have been missed, and no other thickness was tried.", "The values leave out spin–orbit coupling.", "The remaining notes are on the crystal's structure and ground state.", "Without a U, r²SCAN can turn an insulating oxide or halide with moments into a metal.", "r²SCAN can give a metal moments that are too large, or that the real one lacks, and can choose the wrong order."], "caution": "Some of these results are doubtful; see the notes after them.", "values": {"mean_surface_energy_J_per_m2": 0.96, "work_function_eV": [4.17, 4.53], "mean_tensile_surface_stress_averaged_over_directions_N_per_m": 1.8, "outer_atoms_move_out_from_slab_middle_A": [{"O": -0.18}, {"O": -0.16}], "moment_within_spheres_of_topmost_atoms_μB": [{"Mn": 3.29}, {"Mn": 3.35}], "their_moment_within_spheres_in_the_crystal_μB": [{"Mn": 3.35}, {"Mn": 3.47}]}, "structure": {"cell": {"a": 5.45, "b": 7.797, "c": 5.616, "beta": 90.69}, "sites": [["La", "1a", -0.0061, 0, -0.0259], ["Bi", "1a", 0.4778, 0, 0.4797], ["Bi", "1b", 0.4912, 0.5, 0.381], ["Bi", "1b", 0.9767, 0.5, 0.879], ["Mn", "2c", 0.4839, 0.2509, 0.9324], ["Mn", "2c", 0.9851, 0.2511, 0.4324], ["O", "1a", 0.552, 0, 0.9124], ["O", "1a", 0.8968, 0, 0.417], ["O", "1b", 0.0718, 0.5, 0.4538], ["O", "1b", 0.3978, 0.5, 0.9619], ["O", "2c", 0.1892, 0.2149, 0.7261], ["O", "2c", 0.2758, 0.2056, 0.2326], ["O", "2c", 0.695, 0.2923, 0.6352], ["O", "2c", 0.7821, 0.2911, 0.1364]], "relaxed_in": "r²SCAN", "starting_structure": "a calculated one from the Alexandria database", "slab": {"atoms": 40, "thickness_A": 10.9, "surface_cell": {"a": 5.62, "b": 7.8, "gamma": 90.0}}}, "ground_state": {"method": "r²SCAN", "program": "dft", "energy_above_hull_meV_per_atom": 40, "magnetic_order": "ferromagnetic", "kind_of_order_is_decided_in_this_method": false}, "notes_on_the_results": {"notes": ["The cut breaks 9.1 Bi–O (2.33 to 2.69 Å), 9.1 Mn–O (1.98 to 1.99 Å) and 6.9 La–O (2.64 to 3.07 Å) bonds per nm², for the two new faces together.", "In r²SCAN+U (U = 1.7 eV on Mn) the crystal has a gap of 0.29 eV. Here it's relaxed and cut without the U, which our slabs keep only for closed shells, or for magnets with a clear gap. The slab's d or f electrons may still have settled in other orbitals than the crystal's, which isn't checked directly.", "Another cut of this face gives 0.88 J/m², as the mean of its two sides.", "The remaining notes are on the crystal's structure and ground state.", "A state with opposed spins, which keeps the starting structure's unequal bonds, lies a little higher, and the real crystal may be in it. The gap depends on the magnetic order: on the k-points of the final runs in r²SCAN, an order with opposed spins at +16.5 meV per Mn has a gap of about 0.9 eV, where the given order has none."]}, "run_times": {"this_property": ["The learned potential PET-OMat, first guess at the structure, which DFT may not use (20 atoms): 11 s on 4 vCPUs (AMD EPYC).", "The learned potential PET-OMat, screening and relaxations of candidate slabs, 3 runs (at most 96 atoms): from 1.8 min (1 face) to 6.5 min (13 faces) on 16 vCPUs (AMD EPYC), summing to 12 min.", "r²SCAN relaxation in a fixed cell, 4 runs (40 atoms, spin-polarised, cell with vacuum): from 98 s (35 k-points, 8 steps) to 7.4 min (49 k-points, 10 steps) on 16 vCPUs, summing to 18 min.", "r²SCAN single point, 7 runs (spin-polarised): from 72 s (20 atoms, 840 k-points) to 3.2 min (40 atoms, 100 k-points, cell with vacuum) on 16 vCPUs (AMD EPYC), summing to 13 min.", "Together these used 11 vCPU-hours.", "These runs were for 4 cuts of its faces together."]}}